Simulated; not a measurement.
{"formula": "La6Zn5Ga", "space_group": "Cmmm", "property": "plasma frequency and Fermi velocity", "method": {"name": "r²SCAN", "program": "The DFT code and BoltzTraP2 26.3.1", "known_error": "In our tests on 28 metals, its plasma frequencies missed the measured ones by 13% in the median and were mostly too high, most of all in the magnets Fe and FeSn, at 1.7 and 2.6 times the measured."}, "notes": ["BoltzTraP2 interpolated the bands from 15120 irreducible k-points. The sums over the Fermi surface are at 300 K, without spin–orbit coupling. The plasma frequency is Drude's, unscreened. All electrons are taken to have one mean free path λ, which isn't calculated. Correlations that make electrons heavier are left out."], "structure": {"cell": {"a": 5.313, "b": 15.937, "c": 7.522}, "sites": [["La", "4k", 0, 0, 0.2542], ["La", "8n", 0, 0.3341, 0.2519], ["Zn", "2b", 0.5, 0, 0], ["Zn", "4i", 0, 0.1672, 0], ["Zn", "4j", 0, 0.1698, 0.5], ["Ga", "2c", 0.5, 0, 0.5]], "relaxed_in": "r²SCAN", "starting_structure": "a calculated one from the Alexandria database"}, "values": {"plasma_frequency_eV": 3.49, "rms_fermi_velocity_1e5_m_per_s": 3.43, "resistivity_times_mean_free_path_1e-16_ohm_m2": 15.9, "lowest_plasma_frequency_eV": 3.34, "highest_plasma_frequency_eV": 3.68, "resistivity_times_mean_free_path_along_best_axis_1e-16_ohm_m2": 15.3, "resistivity_times_mean_free_path_along_worst_axis_1e-16_ohm_m2": 16.9}, "ground_state": {"method": "r²SCAN", "program": "dft", "energy_above_hull_meV_per_atom": 13, "magnetic_order": "none"}, "notes_on_the_results": {"notes": ["The plasma frequency is 3.68 eV along c, 3.44 along a and 3.34 along b, with a root mean square of 3.49. On their own k-mesh, these sums have 1.05 states per eV and atom at the Fermi level.", "The resistivity times λ is 15.3 × 10⁻¹⁶ Ω m² along c, 15.5 along a and 16.9 along b, with a harmonic mean of 15.9."]}, "run_times": {"this_property": ["r²SCAN single point with band energies, 22 runs (12 atoms, 144 k-points): from 15 s (bands at 50 k-points) to 1.9 min (bands at 1,890 k-points) on 16 vCPUs (AMD EPYC), summing to 24 min.", "BoltzTraP2, band interpolation and Boltzmann transport, 5 runs (12 atoms): from 3 s (8 bands, 50 irreducible k-points) to 24 s (9 bands, 1,881 irreducible k-points) on 4 vCPUs (AMD EPYC), summing to 42 s.", "BoltzTraP2, band interpolation and Boltzmann transport, 2 runs (12 atoms, 9 bands): 90 s (5,484 irreducible k-points) and 16 min (15,120 irreducible k-points) on 32 vCPUs (Intel Xeon).", "Together these used 16 vCPU-hours."]}}